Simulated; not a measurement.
{"title": "On fluorinated α-Al₂O₃(0001), with 10.2 F per nm², CCl₄ hands one Cl to one Al atom, and leaves with one of the surface's halogen atoms", "sort": "barrier of a ligand exchange", "process": "A model of a step in thermal atomic layer etching. Materials and reagents are varied systematically, so this pair needn't be a known or workable etch.", "equation": "F* + CCl₄ → Cl* + CFCl₃", "notation": "A star marks what is bound to the surface. Each gas is the one written molecule, though some would condense or form dimers, as those of Al and Ga do strongly.", "surface": "fluorinated α-Al₂O₃(0001), with 10.2 F per nm². The reacting atom is one of the top Al atoms, chosen for its bonds to F. It starts with 2 O and 2 F as neighbours, of which 1 F is terminal. Only paths that hand the ligand to that atom were searched.", "series": [{"series": "On fluorides and fluorinated surfaces, CCl₄ hands one Cl to a metal atom, and leaves with one of the surface's halogen atoms", "what_changes": "the surface", "here": "fluorinated α-Al₂O₃(0001), with 10.2 F per nm²"}, {"series": "On surfaces of Al₂O₃ that end in a halide, CCl₄ hands one Cl to a metal atom, and leaves with one of the surface's halogen atoms", "what_changes": "the face or the site", "here": "fluorinated α-Al₂O₃(0001), with 10.2 F per nm²"}, {"series": "On fluorinated α-Al₂O₃(0001), with 10.2 F per nm², a reagent hands one Cl to one Al atom, and leaves with one of the surface's halogen atoms", "what_changes": "the reagent", "here": "CCl₄"}, {"series": "On fluorinated α-Al₂O₃(0001), with 10.2 F per nm², MCl₄ hands one Cl to one Al atom, and leaves with one of the surface's halogen atoms", "what_changes": "the central atom M", "here": "C"}], "method": {"slab": "The slab was cut from the bulk crystal, with 4 Al–O₃–Al layers, of which the lowest is held. Some of the top layer's O were each exchanged for two F, at places that were sought with the learned potential PET-MAD and ranked in r²SCAN+rVV10. Its back has the same ending, which is held too. For this record DFT relaxed all but the 42 held atoms of the slab's 154 (Al₅₆O₇₀F₂₈), in a periodic cell of 12.58 by 12.58 Å at 120° (1.37 nm²) that is 27.5 Å high.", "dft": "Plane-wave PAW DFT, with a cutoff of 570 eV (around which the plane waves fade out), the Γ point alone, Gaussian smearing of 0.02 eV and a dipole correction. Each gas is one molecule in a box, at the same cutoff. Structures were converged on r²SCAN+rVV10's own forces, to 0.03 eV/Å unless a doubt says otherwise, by our optimiser, in which a learned potential only chooses the next point. Each energy is then a single point with a search for lower electronic states, magnetic ones included. The values in HSE06-D3(BJ), rev-vdW-DF2, RPBE and ωB97M-V are such single points on r²SCAN+rVV10's structures, and not those methods' own minima or saddles. RPBE has no dispersion term, so can put a state that dispersion binds, as it does a large adsorbed molecule, far too high.", "search": "Paths were searched with the potential PET-MAD (PET-MAD-S 1.6, learned from r²SCAN without spin), with D3(BJ) added. From 60 choices of reacting atoms it relaxed 224 poses with the bonds half made, tried to climb from 32 of them to saddles, and drove the bonds from 20 other starts, and found 28 paths, repeats included. The choices were of these sorts: C goes to a terminal F of the same Al atom; C goes to a terminal F that isn't bonded to that Al atom; C goes to a bridging F of the same Al atom; C goes to a bridging F that isn't bonded to that Al atom. 5 of the lowest paths were then tried in DFT. The record gives one that runs downhill from the gas if there is one, and otherwise the lowest, preferring those without side reactions. Each saddle has a negative curvature in DFT, and was followed down on both sides. A lower path, or another reaction altogether, may exist. Any barrier between the gas and the path's start wasn't searched for in DFT. Where a path's products lie above its saddle, it was ranked mostly by their energy in the potential. The potential also searched for deeper bound states, from about 30 starts in which the ligand had already passed. In r²SCAN+rVV10, none had a rise to the products over 0.1 eV above the path's largest.", "zero_point_terms": "They are harmonic, from the vibrations of 10 atoms at and around the reacting bonds, with all the others held.", "warnings": "The optimiser's points go through the program's interface for dynamics, which can warn of a trajectory's energy whenever the search jumps to an unrelated structure. A real change of electronic state at a given structure shows against its single point, and is then listed as a doubt."}, "known_errors": ["This sort missed our check against the temperatures at which chlorosilanes begin to exchange Cl for F on fluoride powders, which tests only an order. Over 14 cases, the path's highest point over the free reagent in r²SCAN+rVV10 put 16 of 22 like pairs (73%) in the measured order, where the mark was 75% and chance gives 50%. No other reagent or sort of surface was tested. Si(CH₃)₄, which doesn't react, lay above SiCl₄ on 5 of the 5 fluorides that have both values, where the mark was 5 of 6. No single step's measured barrier was found.", "A search with twice the effort and another seed led DFT to a highest saddle or a product over 0.1 eV lower in 8 of 28 repeated cases (by up to 1.19 eV), and to another sort of outcome in 3. On bare oxides alone, it found a lower one in 4 of 7. A finer k-mesh changed 14 cases' energies by 0.003 eV on average (0.4% of their mean size), and by at most 0.01.", "Molecules and crystals passed our check of the changes between like cases, against measured or tabulated enthalpies, which include the vibrations that these energies lack. r²SCAN+rVV10's mean errors, with their shares of the enthalpies' mean size, were 0.17 eV (5%) for 19 sublimations of halides, 0.10 eV (9%) for 13 gaseous dimers and adducts, 0.31 eV (33%) for 9 gas reactions that each exchange two to four F for Cl (half of it from InF₃ alone) and 0.33 eV (35%) for 4 reactions that form gaseous acetylacetonates. In the first two groups its values mostly lie above the enthalpies. On r²SCAN+rVV10's structures the four shares were 4, 8, 50 and 52% in HSE06-D3(BJ); 11, 10, 39 and 46% in rev-vdW-DF2; 43, 42, 41 and 53% in RPBE; 4, 5, 35 and 24% in ωB97M-V.", "Energies are electronic ones, extrapolated to no smearing, with no zero-point, thermal or entropy terms and no spin–orbit coupling. They hold for this slab and coverage, and the slab's size wasn't varied for this case."], "reacting_bonds": {"site_and_mechanism": "C goes to a terminal F of the same Al atom", "bonds_to_form": ["Cl158–Al144", "C155–F153"], "bonds_to_break": ["C155–Cl158"], "bonds_free_to_break_or_stay": ["F153–Al144"]}, "outcome": "Two saddles were found on the path. The path goes by way of an ion pair: in intermediate 1, CCl₃ is held as a cation, with a Bader charge of +0.9.", "values": [{"quantity": "barrier", "definition": "The energy of saddle 2 less that of the adsorbed complex. It's the path's largest rise from a minimum to a later saddle. The path itself starts 0.19 eV above the latter, and no barrier between those two was calculated. Each method takes its own largest such value, among the sound states that it calculated, so in HSE06-D3(BJ) and ωB97M-V it's from the adsorbed complex to saddle 1.", "eV": {"r²SCAN+rVV10": 0.37, "HSE06-D3(BJ)": 0.51, "rev-vdW-DF2": 0.42, "RPBE": 0.67, "ωB97M-V": 0.64}, "agreement": "The slab's 4 methods with dispersion span 0.27 eV, or 73% of r²SCAN+rVV10's value.", "zero_point_term_to_add_eV": {"r²SCAN+rVV10": -0.02}}, {"quantity": "saddle's energy from the gas", "definition": "The energy of saddle 2 less that of the reactants apart. It's negative where the saddle lies below the gas's level. Each method takes its own largest such value, among the sound states that it calculated, so in HSE06-D3(BJ) and ωB97M-V it's from the reactants apart to saddle 1.", "eV": {"r²SCAN+rVV10": -0.06, "HSE06-D3(BJ)": 0.11, "rev-vdW-DF2": 0.14, "RPBE": 1.08, "ωB97M-V": 0.21}, "agreement": "The slab's 4 methods with dispersion disagree on the sign, and span 0.27 eV. RPBE, without dispersion, has the opposite sign to r²SCAN+rVV10.", "zero_point_term_to_add_eV": {"r²SCAN+rVV10": 0.0}}, {"quantity": "reverse barrier", "definition": "The energy of saddle 2 less that of the path's end. It's the largest such rise on the way back from the path's end. Each method takes its own largest such value, among the sound states that it calculated, so in HSE06-D3(BJ) and ωB97M-V it's from the path's end to saddle 1.", "eV": {"r²SCAN+rVV10": 0.35, "HSE06-D3(BJ)": 0.53, "rev-vdW-DF2": 0.33, "RPBE": 0.7, "ωB97M-V": 0.61}, "agreement": "The slab's 4 methods with dispersion span 0.28 eV, or 80% of r²SCAN+rVV10's value.", "zero_point_term_to_add_eV": {"r²SCAN+rVV10": -0.03}}, {"quantity": "largest rise", "definition": "Each method's own largest rise from one state to a later one, between the reactants and the products, among the states that it calculated. In r²SCAN+rVV10 it's from the adsorbed complex to the products apart.", "eV": {"r²SCAN+rVV10": 0.37, "HSE06-D3(BJ)": 0.51, "rev-vdW-DF2": 0.42, "RPBE": 1.08, "ωB97M-V": 0.64}, "agreement": "The slab's 4 methods with dispersion span 0.27 eV, or 73% of r²SCAN+rVV10's value.", "zero_point_term_to_add_eV": {"r²SCAN+rVV10": 0.0}}, {"quantity": "adsorption energy", "definition": "The energy of the adsorbed complex less that of the reactants apart. It's negative where the gas binds, before it reacts. Only places near the reacting sites were searched.", "eV": {"r²SCAN+rVV10": -0.43, "HSE06-D3(BJ)": -0.4, "rev-vdW-DF2": -0.28, "RPBE": 0.41, "ωB97M-V": -0.42}, "agreement": "The slab's 4 methods with dispersion agree on the sign, and span 0.15 eV, or 35% of r²SCAN+rVV10's value. RPBE, without dispersion, has the opposite sign to r²SCAN+rVV10.", "zero_point_term_to_add_eV": {"r²SCAN+rVV10": 0.02}}, {"quantity": "reaction energy", "definition": "The energy of the products apart less that of the reactants apart. It's negative where the step releases energy. The surface after was relaxed from this path's end, and may not be in its lowest form.", "eV": {"r²SCAN+rVV10": -0.06, "HSE06-D3(BJ)": -0.1, "rev-vdW-DF2": 0.04, "RPBE": 0.03, "ωB97M-V": -0.04}, "agreement": "The slab's 4 methods with dispersion disagree on the sign, and span 0.14 eV.", "zero_point_term_to_add_eV": {"r²SCAN+rVV10": 0.02}}, {"quantity": "reaction energy before anything leaves", "definition": "The energy of the path's end less that of the reactants apart.", "eV": {"r²SCAN+rVV10": -0.41, "HSE06-D3(BJ)": -0.42, "rev-vdW-DF2": -0.2, "RPBE": 0.38, "ωB97M-V": -0.4}, "agreement": "The slab's 4 methods with dispersion agree on the sign, and span 0.22 eV, or 54% of r²SCAN+rVV10's value. RPBE, without dispersion, has the opposite sign to r²SCAN+rVV10.", "zero_point_term_to_add_eV": {"r²SCAN+rVV10": 0.03}}, {"quantity": "desorption energy of what leaves", "definition": "The energy of the products apart less that of the path's end. It includes the surface's relaxation afterwards, and no barrier to it was searched for.", "eV": {"r²SCAN+rVV10": 0.35, "HSE06-D3(BJ)": 0.32, "rev-vdW-DF2": 0.24, "RPBE": -0.34, "ωB97M-V": 0.36}, "agreement": "The slab's 4 methods with dispersion agree on the sign, and span 0.12 eV, or 34% of r²SCAN+rVV10's value. RPBE, without dispersion, has the opposite sign to r²SCAN+rVV10.", "zero_point_term_to_add_eV": {"r²SCAN+rVV10": -0.02}}], "rate_constants": {"about": "log₁₀ of rates in s⁻¹ over one saddle at one site, by harmonic transition-state theory. Each takes its method's energies, and r²SCAN+rVV10's quantum vibrations of the atoms that the zero-point terms cover, with those under 50 cm⁻¹ raised to that. The spread is that of the methods with dispersion. It isn't the whole error, since tunnelling, other paths, anharmonic motion and the other atoms' entropy are left out. None is given where a barrier is too low for the theory, or from a molecule that the method binds by under 3kT. They haven't been checked against measurements, and aren't rates of growth or etching.", "tables": [{"of": "From the gas over saddle 2. It's for a free site and an ideal gas at 1 Torr, and holds while adsorbed molecules mostly desorb again. None is given where they would mostly fill the site. In ωB97M-V another of the path's rises is larger, so there the step can be slower than this.", "rates": [{"celsius": 150, "log10_per_second": {"r²SCAN+rVV10": 1.5, "HSE06-D3(BJ)": -0.3, "rev-vdW-DF2": -0.9, "RPBE": -12.2, "ωB97M-V": 0.7}, "spread_in_decades": 2.4}, {"celsius": 250, "log10_per_second": {"r²SCAN+rVV10": 1.5, "HSE06-D3(BJ)": 0.1, "rev-vdW-DF2": -0.4, "RPBE": -9.5, "ωB97M-V": 0.8}, "spread_in_decades": 1.9}, {"celsius": 350, "log10_per_second": {"r²SCAN+rVV10": 1.5, "HSE06-D3(BJ)": 0.4, "rev-vdW-DF2": -0.1, "RPBE": -7.7, "ωB97M-V": 1.0}, "spread_in_decades": 1.6}]}, {"of": "From the adsorbed complex over saddle 2. The molecule can desorb instead, so this doesn't rank gases by how readily they react. In ωB97M-V another of the path's rises is larger, so there the step can be slower than this.", "rates": [{"celsius": 150, "log10_per_second": {"r²SCAN+rVV10": 7.9, "HSE06-D3(BJ)": 6.5, "rev-vdW-DF2": 7.3, "RPBE": null, "ωB97M-V": 7.1}, "spread_in_decades": 1.4}, {"celsius": 250, "log10_per_second": {"r²SCAN+rVV10": 8.7, "HSE06-D3(BJ)": 7.5, "rev-vdW-DF2": 8.2, "RPBE": null, "ωB97M-V": 8.1}, "spread_in_decades": 1.2}, {"celsius": 350, "log10_per_second": {"r²SCAN+rVV10": 9.2, "HSE06-D3(BJ)": 8.3, "rev-vdW-DF2": 8.8, "RPBE": null, "ωB97M-V": 8.7}, "spread_in_decades": 0.9}]}, {"of": "Backwards from the path's end over saddle 2. The molecule can desorb instead, so this doesn't rank gases by how readily they react. In ωB97M-V another of the path's rises is larger, so there the step can be slower than this.", "rates": [{"celsius": 150, "log10_per_second": {"r²SCAN+rVV10": 8.3, "HSE06-D3(BJ)": 6.4, "rev-vdW-DF2": 8.4, "RPBE": null, "ωB97M-V": 7.6}, "spread_in_decades": 2.0}, {"celsius": 250, "log10_per_second": {"r²SCAN+rVV10": 9.0, "HSE06-D3(BJ)": 7.5, "rev-vdW-DF2": 9.2, "RPBE": null, "ωB97M-V": 8.4}, "spread_in_decades": 1.7}, {"celsius": 350, "log10_per_second": {"r²SCAN+rVV10": 9.5, "HSE06-D3(BJ)": 8.3, "rev-vdW-DF2": 9.6, "RPBE": null, "ωB97M-V": 9.0}, "spread_in_decades": 1.3}]}]}, "notes": ["Where two minima follow each other on the path, the saddle between them wasn't located. They can differ in conformation or in bonding."], "states": {"about": "All of these are r²SCAN+rVV10's, unless a key names another method. An atom's number is its place in the cell, and a bonded neighbour is any atom within about 1.3 times the sum of the covalent radii, which at a saddle can be a mere contact. Energies count from the surface before the step, with any arriving gas far away. An imaginary wavenumber is from DFT's curvature along a direction that the optimiser's model gave, so its size is a lower limit. A slab's gap and edges are those of the whole thin slab at its k-points, surface states and underside included, so they aren't the material's own. Where a molecule has no bound empty level, its LUMO is a state of its box. The dipole is the whole cell's, and is positive where its positive end is on top.", "in_order": [{"state": "the surface before the step", "is": "a minimum", "lengths_Å": {"F153–Al144": 1.63}, "bonded_neighbours_Å": {"Al144": "F153 1.63, F137 1.87, O130 1.75, O125 1.75", "F153": "Al144 1.63"}, "bader_charges_e": {"Al144": 2.6, "F153": -0.86}, "gap_eV": {"r²SCAN+rVV10": 6.53, "HSE06-D3(BJ)": 7.62}, "band_edges_from_the_vacuum_eV": {"r²SCAN+rVV10": {"highest_filled": -10.26, "lowest_empty": -3.73}, "HSE06-D3(BJ)": {"highest_filled": -11.18, "lowest_empty": -3.56}}, "dipole_e_Å": -0.01}, {"state": "the arriving gas", "is": "a molecule of CCl₄", "lengths_Å": {"C155–Cl158": 1.77}, "bonded_neighbours_Å": {"C155": "Cl159 1.77, Cl158 1.77, Cl157 1.77, Cl156 1.77", "Cl158": "C155 1.77"}, "bader_charges_e": {"C155": 0.54, "Cl158": -0.13}, "homo_lumo_gap_eV": {"r²SCAN+rVV10": 5.31, "HSE06-D3(BJ)": 6.55}}, {"state": "the adsorbed complex", "is": "a minimum off the path, the lowest that was found with the gas whole, which may lie at another site", "energy_eV": -0.43, "lengths_Å": {"C155–Cl158": 1.76, "Cl159–F148": 2.87, "Cl156–F150": 2.89}, "bonded_neighbours_Å": {"F148": "Al141 1.63", "F150": "Al145 1.63", "C155": "Cl157 1.76, Cl158 1.76, Cl159 1.78, Cl156 1.79", "Cl156": "C155 1.79", "Cl158": "C155 1.76", "Cl159": "C155 1.78"}, "bader_charges_e": {"F148": -0.87, "F150": -0.87, "C155": 0.53, "Cl156": -0.16, "Cl158": -0.11, "Cl159": -0.14, "sum over the atoms from the gas": 0.03}, "gap_eV": {"r²SCAN+rVV10": 4.77, "HSE06-D3(BJ)": 5.63}, "dipole_e_Å": 0.23}, {"state": "the path's start", "is": "a minimum", "energy_eV": -0.25, "lengths_Å": {"Cl158–Al144": 2.34, "C155–F153": 3.16, "C155–Cl158": 2.0, "F153–Al144": 1.65}, "other_bonds_since_the_reactants": "F137–Al144 parted"}, {"state": "saddle 1", "is": "a saddle", "energy_eV": -0.07, "lengths_Å": {"Cl158–Al144": 2.25, "C155–F153": 3.47, "C155–Cl158": 2.39, "F153–Al144": 1.67}, "angles_deg": {"C155–Cl158–Al144": 111, "F153–Al144–Cl158": 95, "Cl158–C155–F153": 56, "Al144–F153–C155": 89}, "imaginary_wavenumber_per_cm": 30, "bonded_neighbours_Å": {"Al144": "F153 1.67, O130 1.77, O125 1.77, Cl158 2.25", "F153": "Al144 1.67", "C155": "Cl157 1.67, Cl156 1.68, Cl159 1.69", "Cl158": "Al144 2.25"}, "bader_charges_e": {"Al144": 2.58, "F153": -0.88, "C155": 0.51, "Cl158": -0.57}, "gap_eV": {"r²SCAN+rVV10": 2.7, "HSE06-D3(BJ)": 3.89}, "dipole_e_Å": 1.68, "other_bonds_since_the_reactants": "F137–Al144 parted"}, {"state": "intermediate 1", "is": "a minimum", "energy_eV": -0.21, "lengths_Å": {"Cl158–Al144": 2.16, "C155–F153": 3.56, "C155–Cl158": 3.12, "F153–Al144": 1.69}, "other_bonds_since_the_reactants": "F137–Al144 parted"}, {"state": "intermediate 2", "is": "a minimum", "energy_eV": -0.29, "lengths_Å": {"Cl158–Al144": 2.16, "C155–F153": 2.52, "C155–Cl158": 3.65, "F153–Al144": 1.71}, "other_bonds_since_the_reactants": "F137–Al144 parted"}, {"state": "saddle 2", "is": "a saddle", "energy_eV": -0.06, "lengths_Å": {"Cl158–Al144": 2.14, "C155–F153": 1.68, "C155–Cl158": 3.42, "F153–Al144": 1.91}, "angles_deg": {"C155–Cl158–Al144": 68, "F153–Al144–Cl158": 92, "Cl158–C155–F153": 59, "Al144–F153–C155": 132}, "imaginary_wavenumber_per_cm": 182, "bonded_neighbours_Å": {"Al144": "O130 1.77, O125 1.79, F153 1.91, F137 2.19, Cl158 2.14", "F153": "C155 1.68, Al144 1.91", "C155": "F153 1.68, Cl157 1.69, Cl159 1.70, Cl156 1.71", "Cl158": "Al144 2.14"}, "bader_charges_e": {"Al144": 2.57, "F153": -0.68, "C155": 0.68, "Cl158": -0.8}, "gap_eV": {"r²SCAN+rVV10": 4.01, "HSE06-D3(BJ)": 5.13}, "dipole_e_Å": 1.1}, {"state": "the path's end", "is": "a minimum", "energy_eV": -0.41, "lengths_Å": {"Cl158–Al144": 2.06, "C155–F153": 1.36, "C155–Cl158": 3.84, "F153–Al144": 3.42}, "bonded_neighbours_Å": {"Al144": "O130 1.75, O125 1.76, F137 1.89, Cl158 2.06", "F153": "C155 1.36", "C155": "F153 1.36, Cl159 1.76, Cl156 1.76, Cl157 1.77", "Cl158": "Al144 2.06"}, "bader_charges_e": {"Al144": 2.56, "F153": -0.67, "C155": 1.03, "Cl158": -0.8}, "gap_eV": {"r²SCAN+rVV10": 4.77, "HSE06-D3(BJ)": 5.66}, "dipole_e_Å": 0.26}, {"state": "the surface after the step", "is": "a minimum", "lengths_Å": {"Cl158–Al144": 2.06}, "bonded_neighbours_Å": {"Al144": "O130 1.75, O125 1.76, F137 1.88, Cl158 2.06", "Cl158": "Al144 2.06"}, "bader_charges_e": {"Al144": 2.56, "Cl158": -0.81}, "gap_eV": {"r²SCAN+rVV10": 5.87, "HSE06-D3(BJ)": 6.73}, "band_edges_from_the_vacuum_eV": {"r²SCAN+rVV10": {"highest_filled": -9.48, "lowest_empty": -3.61}, "HSE06-D3(BJ)": {"highest_filled": -10.16, "lowest_empty": -3.43}}, "dipole_e_Å": 0.08}, {"state": "the leaving gas", "is": "a molecule of CCl₃F", "lengths_Å": {"C155–F153": 1.34}, "bonded_neighbours_Å": {"F153": "C155 1.34", "C155": "F153 1.34, Cl159 1.77, Cl157 1.77, Cl156 1.77"}, "bader_charges_e": {"F153": -0.65, "C155": 1.07}, "homo_lumo_gap_eV": {"r²SCAN+rVV10": 5.68, "HSE06-D3(BJ)": 6.89}}]}, "structures": {"about": "Positions in Å of the reacting groups and the atoms that hold them, with the vacuum along +z. The minima and saddles are r²SCAN+rVV10's. The slab is periodic in its plane, so two bonded atoms may be printed a cell apart.", "the path's start": "O125 6.87 0.40 14.76; O130 4.08 -0.03 14.77; F137 5.06 2.66 14.68; Al144 5.44 0.45 15.78; F153 5.54 -0.65 17.01; C155 6.34 1.74 18.93; Cl156 7.80 0.98 18.41; Cl157 5.28 0.70 19.80; Cl158 5.37 2.27 17.26; Cl159 6.59 3.27 19.69", "saddle 1": "O125 6.86 0.40 14.77; O130 4.07 -0.05 14.78; F137 5.07 2.68 14.66; Al144 5.43 0.43 15.81; F153 5.65 -0.77 16.94; C155 6.22 1.66 19.35; Cl156 7.75 2.15 18.86; Cl157 5.96 0.04 19.64; Cl158 5.04 2.05 17.31; Cl159 5.33 2.77 20.27", "saddle 2": "O125 6.84 0.45 14.77; O130 4.08 -0.05 14.80; F137 5.10 2.61 14.61; Al144 5.36 0.75 15.74; F153 5.94 -0.52 17.04; C155 6.65 -0.32 18.55; Cl156 7.54 1.13 18.40; Cl157 7.58 -1.72 18.69; Cl158 4.61 2.08 17.23; Cl159 5.29 -0.26 19.58", "the path's end": "O125 6.85 0.43 14.75; O130 4.07 -0.03 14.76; F137 5.05 2.58 14.77; Al144 5.35 0.88 15.54; F153 7.28 -1.12 17.54; C155 7.55 -1.41 18.84; Cl156 8.21 0.03 19.61; Cl157 8.72 -2.74 18.85; Cl158 5.22 1.35 17.55; Cl159 6.05 -1.89 19.63"}, "run_times": ["search for a molecule's low forms with the learned potential OrbMol-v2, 2 runs (5 atoms): 11 to 14 s each on 8 vCPUs (AMD EPYC, Intel Xeon).", "search for the step's paths with the learned potential PET-MAD and D3(BJ) (159 atoms): 6,866 s on 16 vCPUs (Intel Xeon).", "r²SCAN+rVV10 relaxation, with the learned potential PET-MAD choosing the steps, 8 runs (154 to 159 atoms): 84 to 509 s each on 16 vCPUs (AMD EPYC, Intel Xeon).", "r²SCAN+rVV10 single point, with a search for lower electronic states, 13 runs (154 to 159 atoms): 59 to 148 s each on 16 vCPUs (AMD EPYC, Intel Xeon, Intel Xeon 6975P-C).", "r²SCAN+rVV10 relaxation of a molecule in the DFT code, with the learned potential PET-MAD choosing the steps, 3 runs (5 atoms): 18 to 70 s each on 8 vCPUs (AMD EPYC, Intel Xeon).", "r²SCAN+rVV10 single point of a molecule in the DFT code, with a search for lower electronic states, 5 runs (5 atoms): 24 to 69 s each on 8 vCPUs (AMD EPYC, Intel Xeon).", "r²SCAN+rVV10 search for saddles and their ends in the DFT code, with the learned potential PET-MAD choosing the steps (159 atoms): 3,228 s on 16 vCPUs (Intel Xeon).", "rev-vdW-DF2 single point of a molecule in the DFT code, with a search for lower electronic states, 4 runs (5 atoms): 20 to 23 s each on 8 vCPUs (AMD EPYC).", "RPBE single point of a molecule in the DFT code, with a search for lower electronic states, 4 runs (5 atoms): 8 to 11 s each on 8 vCPUs (AMD EPYC).", "HSE06-D3(BJ) single point of a molecule in the DFT code, with a search for lower electronic states, 4 runs (5 atoms): 16 to 28 s each on 8 vCPUs (AMD EPYC).", "ωB97M-V single point of a molecule in the DFT code, with a search for lower electronic states, 4 runs (5 atoms): 34 to 234 s each on 8 vCPUs (AMD EPYC, Intel Xeon).", "rev-vdW-DF2 single point, with a search for lower electronic states, 3 runs (154 atoms): 49 to 64 s each on 16 vCPUs (AMD EPYC, Intel Xeon).", "RPBE single point, with a search for lower electronic states, 3 runs (154 atoms): 25 to 48 s each on 16 vCPUs (AMD EPYC).", "HSE06-D3(BJ) single point, with a search for lower electronic states, 3 runs (154 atoms): 13 to 18 s each on one H200.", "ωB97M-V single point, with a search for lower electronic states, 3 runs (154 atoms): 22 to 31 s each on one H200.", "rev-vdW-DF2 single points on 5 structures in the DFT code, with a search for lower electronic states (159 atoms): 661 s on 16 vCPUs (Intel Xeon).", "RPBE single points on 5 structures in the DFT code, with a search for lower electronic states (159 atoms): 215 s on 16 vCPUs (Intel Xeon).", "HSE06-D3(BJ) single points on 5 structures in the DFT code, with a search for lower electronic states (159 atoms): 75 s on one H100.", "ωB97M-V single points on 5 structures in the DFT code, with a search for lower electronic states (159 atoms): 140 s on one H100.", "r²SCAN+rVV10 force constants by finite differences in the DFT code, 6 runs (154 to 159 atoms): 257 to 1,030 s each on 16 vCPUs (AMD EPYC, Intel Xeon, Intel Xeon 6975P-C).", "r²SCAN+rVV10 force constants by finite differences in the DFT code, 2 runs (5 atoms): 84 to 92 s each on 8 vCPUs (AMD EPYC).", "search for bound states with the learned potential PET-MAD and D3(BJ) (159 atoms): 363 s on 16 vCPUs (AMD EPYC).", "search for low forms with the learned potential PET-MAD and D3(BJ) (154 atoms): 2,393 s on 16 vCPUs (AMD EPYC).", "r²SCAN+rVV10 relaxation of a molecule in the DFT code, with the learned potential OrbMol-v2 choosing the steps, 2 runs (5 atoms): 18 to 26 s each on 16 vCPUs (AMD EPYC)."]}